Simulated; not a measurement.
{"formula": "CuIrAsO6", "space_group": "P-31c", "property": "lattice thermal conductivity", "of": {"temperature_K": 300}, "method": {"name": "harmonic phonons by finite displacements in r²SCAN", "program": "Our DFT code for the forces and phonopy 4.13 for the interpolation, with our own scripts for the force constants and sums", "known_error": "In our tests of r²SCAN, 11 of 136 crystals with a measured structure had an imaginary mode, and in 7 crystals whose lowest mode was at 20i to 73i cm⁻¹, VASP's lay within 9 cm⁻¹ of it."}, "notes": ["The electrons are smeared by 0.15 eV, which weakens any anomaly that comes from the Fermi surface.", "The k-points can move a metal's low modes far: in our tests a denser mesh raised one by half in one metal, and made a large imaginary one real in another.", "The spectrum is that of this magnetic state, and weak moments that the real metal lacks could hide an instability.", "The values leave out spin–orbit coupling.", "The remaining notes are on the crystal's structure and ground state.", "r²SCAN binds monovalent Cu in oxides too weakly against divalent Cu and the metal, by about 0.1 eV for each Cu atom in our test against measurement. So it makes Cu₂O unstable against CuO and Cu, though the real one is stable.", "Without a U, r²SCAN can turn an insulating oxide or halide with moments into a metal.", "The magnetic orders were compared without spin–orbit coupling, which is strong on Ir, and can change which is lowest.", "r²SCAN can give a metal moments that are too large, or that the real one lacks, and can choose the wrong order."], "caution": "Some of these results are doubtful; see the notes after them.", "structure": {"cell": {"a": 4.966, "c": 8.647}, "sites": [["Cu", "2b", 0, 0, 0], ["Ir", "2c", "1/3", "2/3", 0.25], ["As", "2d", "2/3", "1/3", 0.25], ["O", "12i", 0.0164, 0.3613, 0.6328]], "relaxed_in": "r²SCAN", "starting_structure": "a calculated one from the Alexandria database"}, "values": {"conductivity_W_per_m_K": null}, "ground_state": {"method": "r²SCAN", "program": "our DFT code", "energy_above_hull_meV_per_atom": 84, "magnetic_order": "ferromagnetic"}, "notes_on_the_results": {"notes": ["No conductivity was calculated, since the Boltzmann equation needs every phonon to be real.", "The imaginary modes weren't calculated again with more k-points, although too few can make one where the bands are steep.", "There are imaginary modes at 2 of the 4 wavevectors that were calculated. The lowest calculated mode is 60i cm⁻¹ at Γ. It has 47% of its kinetic energy on Ir, 33% on O and 20% on As, and moves the atoms mostly perpendicular to c. O moves furthest. So in r²SCAN the crystal would distort at 0 K, but that functional can invent such a mode in a magnetic metal. In our test it gave a stable ferromagnet (hcp Co) a mode of about 250i cm⁻¹ in two codes, where PBEsol has a real one at 266 cm⁻¹.", "The remaining notes are on the crystal's structure and ground state.", "The Cu and Ir ions lie on a symmetry axis and, by a rough count from the net moment, may have their d level partly filled, and no run started from a Jahn–Teller distortion that alternates from ion to ion. So r²SCAN could have missed a gap that needs such a distortion, or an order of the orbitals or charges.", "Spin–orbit coupling takes the ground state's density of states at the Fermi level from 0.30 to 0.41 per eV per atom."]}, "run_times": {"this_property": ["Our DFT code, r²SCAN single point, 48 runs (spin-polarised): from 16 s (18 atoms, 384 k-points) to 3.3 min (36 atoms, 192 k-points) on 16 vCPUs, summing to 1.7 h.", "phonopy, phonon spectrum and thermal properties from given force constants (18 atoms): 2 s on 4 vCPUs (AMD EPYC).", "phonopy, phonon density of states from given force constants (18 atoms): 2 s on 4 vCPUs (AMD EPYC).", "Together these used 27 vCPU-hours."]}}